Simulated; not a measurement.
{"formula": "Sc2PdGa3", "space_group": "Fmmm", "property": "electric field gradients and quadrupole couplings", "method": {"name": "r²SCAN", "program": "our DFT code", "known_error": "In our tests on 74 crystals, 83 quadrupole couplings of various elements lay typically 10% from the measured ones, and within 25% four times in five, though small ones can be far off."}, "notes": ["The gradients are for atoms at rest. Vzz is the tensor's principal value of largest size. A coupling is the size of eQVzz/h, for the isotope's tabulated quadrupole moment Q (Stone, IAEA, INDC(NDS)-0833, 2021). A site's number counts its element's sites in the structure's order.", "The gradient at Pd is what is left of large parts that cancel. In our repeats of gradients over 0.3 × 10²¹ V/m² that passed our other checks, our DFT code's and VASP's sizes differed by over a quarter at 3 of 36 sites of Pd and 12 of 55 of Pt."], "caution": "Some of these results are doubtful; see the notes after them.", "structure": {"cell": {"a": 6.467, "b": 8.637, "c": 15.023}, "sites": [["Sc", "8f", 0.25, 0.25, 0.25], ["Sc", "8g", 0.2465, 0, 0], ["Pd", "8i", 0, 0, 0.1683], ["Ga", "8i", 0, 0, 0.3341], ["Ga", "16m", 0, 0.2481, 0.0833]], "relaxed_in": "r²SCAN", "starting_structure": "a calculated one from the Alexandria database"}, "values": {"sites": {"Sc1": {"Vzz_1e21_V_per_m2": 1.59, "asymmetry": 0.88, "isotope": "45Sc", "quadrupole_coupling_size_MHz": 8.45, "highest_NQR_line_MHz": 1.66}, "Sc2": {"Vzz_1e21_V_per_m2": -1.54, "asymmetry": 0.74, "isotope": "45Sc", "quadrupole_coupling_size_MHz": 8.2, "highest_NQR_line_MHz": 1.65}, "Pd": {"Vzz_1e21_V_per_m2": 9.36, "asymmetry": 0.06, "isotope": "105Pd", "quadrupole_coupling_size_MHz": 149, "highest_NQR_line_MHz": 44.8}, "Ga1": {"Vzz_1e21_V_per_m2": 9.66, "asymmetry": 0.52, "Vzz_axis": "along a", "isotope": "69Ga", "quadrupole_coupling_size_MHz": 39.9, "highest_NQR_line_MHz": 20.8}, "Ga2": {"Vzz_1e21_V_per_m2": 7.46, "asymmetry": 0.63, "Vzz_axis": "along a", "isotope": "69Ga", "quadrupole_coupling_size_MHz": 30.8, "highest_NQR_line_MHz": 16.4}}}, "ground_state": {"method": "r²SCAN", "program": "our DFT code", "energy_above_hull_meV_per_atom": 47, "magnetic_order": "none", "kind_of_order_is_decided_in_this_method": false}, "notes_on_the_results": {"notes": ["By Löwdin's projections, Ga1's p orbital along the axis of Vzz holds 0.78 electrons, and the two across it 0.88 each on average; Ga2's p orbital along the axis of Vzz holds 0.75 electrons, and the two across it 0.87 each on average. These counts move charge from anions to cations, so they compare only between sites with like neighbours, and to about 0.03 electron. In our tests an imbalance of under 0.2 electron followed the gradient poorly.", "At Sc1, Sc2 and Pd, a coarser mesh of k-points may change the gradient by up to a quarter, or by 0.04 × 10²¹ V/m² where it is small.", "Where the asymmetry is near 1, Vzz's sign and axis say little.", "The remaining notes are on the crystal's structure and ground state.", "The magnetic order is undecided, since the lowest states are too close to rank with confidence."]}, "run_times": {"this_property": ["Our DFT code, r²SCAN single point with electric field gradients, 2 runs (12 atoms): 12 s (504 k-points) and 19 s (1,024 k-points) on 16 vCPUs (AMD EPYC).", "Our DFT code, r²SCAN single point (12 atoms, 504 k-points): 14 s on 16 vCPUs (AMD EPYC).", "Together these used 12 vCPU-minutes."]}}